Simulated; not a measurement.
{"formula": "Ba2CuAl4Si3", "space_group": "P-4m2", "property": "Bader charges", "method": {"name": "r²SCAN, with Bader's analysis of the density", "program": "our DFT code", "known_error": "In our tests on over 100 crystals, our DFT code's and VASP's mean charges of an element differed by 0.01 e in the median, and by about 0.3 e at most, in perchlorates, where our DFT code's match a calculation with all the electrons."}, "notes": ["Sites are numbered by element in the order of the structure's list, and are given only where an element's atoms differ by 0.05 e or more.", "A Bader charge is not an oxidation state: in a salt it's usually smaller, and in an alloy it also counts how the atoms share the space.", "Our own script averages the atoms' charges, and gives any maximum of the density on a bond between two like atoms of a non-metal or metalloid to those atoms.", "Electrons between the atoms, as in an electride, count as an atom's unless the density has a maximum there."], "values": {"mean_charges_e": {"Ba": 1.16, "Cu": -1.13, "Al": 1.29, "Si": -2.13}, "charges_of_unlike_sites_e": {"Al1": 1.41, "Al2": 1.41, "Al3": 1.18, "Si1": -1.77, "Si2": -2.3}, "mean_basin_volumes_Å3": {"Ba": 25.2, "Cu": 22.0, "Al": 11.6, "Si": 31.4}}, "structure": {"cell": {"a": 4.505, "c": 10.505}, "sites": [["Ba", "2g", 0, 0.5, 0.2435], ["Cu", "1a", 0, 0, 0], ["Al", "1c", 0.5, 0.5, 0.5], ["Al", "1d", 0, 0, 0.5], ["Al", "2g", 0, 0.5, 0.8838], ["Si", "1b", 0.5, 0.5, 0], ["Si", "2g", 0, 0.5, 0.6247]], "relaxed_in": "r²SCAN", "starting_structure": "a calculated one from the Alexandria database"}, "ground_state": {"method": "r²SCAN", "program": "our DFT code", "energy_above_hull_meV_per_atom": 105, "magnetic_order": "none"}, "run_times": {"this_property": ["Our DFT code, r²SCAN single point with Bader charges (10 atoms, 432 k-points): 47 s on 4 vCPUs (Intel Xeon)."]}}